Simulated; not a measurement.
{"formula": "Hf3N2", "space_group": "R3m", "property": "Bader charges", "method": {"name": "r²SCAN, with Bader's analysis of the density", "program": "our DFT code", "known_error": "In our tests on over 100 crystals, our DFT code's and VASP's mean charges of an element differed by 0.01 e in the median, and by about 0.3 e at most, in perchlorates, where our DFT code's match a calculation with all the electrons."}, "notes": ["Sites are numbered by element in the order of the structure's list, and are given only where an element's atoms differ by 0.05 e or more.", "A Bader charge is not an oxidation state: in a salt it's usually smaller, and in an alloy it also counts how the atoms share the space.", "Our own script averages the atoms' charges, and gives any maximum of the density on a bond between two like atoms of a non-metal or metalloid to those atoms.", "Electrons between the atoms, as in an electride, count as an atom's unless the density has a maximum there.", "The values leave out spin–orbit coupling."], "values": {"mean_charges_e": {"Hf": 1.34, "N": -1.94}, "charges_of_unlike_sites_e": {"Hf1": 1.87, "Hf2": 1.06, "Hf3": 1.11}, "mean_basin_volumes_Å3": {"Hf": 15.0, "N": 11.8}, "electrons_outside_the_atoms_per_formula_unit": 0.16}, "structure": {"cell": {"a": 3.184, "c": 23.752}, "sites": [["Hf", "3a", 0, 0, 0], ["Hf", "3a", 0, 0, 0.2222], ["Hf", "3a", 0, 0, 0.4459], ["N", "3a", 0, 0, 0.6105], ["N", "3a", 0, 0, 0.7258]], "relaxed_in": "r²SCAN", "starting_structure": "a calculated one from the Alexandria database"}, "ground_state": {"method": "r²SCAN", "program": "our DFT code", "energy_above_hull_meV_per_atom": 107, "magnetic_order": "none"}, "notes_on_the_results": {"notes": ["The density has maxima away from the nuclei, whose 0.16 electrons per formula unit belong to no atom.", "The remaining notes are on the crystal's structure and ground state.", "The crystal lies 107 meV per atom above another structure of this formula, one from the Materials Project in space group R-3m."]}, "run_times": {"this_property": ["Our DFT code, r²SCAN single point with Bader charges (5 atoms, 1,600 k-points): 37 s on 4 vCPUs (Intel Xeon)."]}}